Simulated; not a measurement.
{"formula": "Sc2MgCu2", "space_group": "P4/mbm", "property": "relaxed structure and formation energy", "method": {"name": "r²SCAN", "program": "dft", "known_error": "On alloys and other crystals with few anions or none in our tests, it missed measured formation enthalpies by 0.05 eV per atom and volumes by 1.5% on average. Its competing phases and elements may have used any of our builds. Put on one zero, their energies agreed within 0.13 meV per atom in nine of ten, but about one magnetic run in fifty ended in another state."}, "notes": ["A learned potential took the relaxation's first steps, and DFT finished it. No distortion of lower symmetry was looked for, except any that an order of spins or orbitals brings, so the crystal may be unstable against one.", "The hull is built from a list of measured and predicted phases of these elements, in the same method. Most of those were relaxed by a learned potential and then loosely by DFT, which in a few left the potential's cell as it was.", "In our tests the cohesive energies of 22 transition metals missed by 0.4 eV per atom on average, and a compound carries its elements' errors in proportion.", "The states at the Fermi level are averaged over about 0.1 eV.", "The formation energy is relative to hcp Sc (ferromagnetic in r²SCAN, unlike the real metal; the moments lower that metal by about 40 meV per Sc atom), hcp Mg and fcc Cu."], "values": {"formation_energy_eV_per_atom": -0.225, "energy_above_hull_meV_per_atom": 0, "cohesive_energy_eV_per_atom": 3.74, "band_gap_eV": 0.0, "states_at_fermi_level_per_eV_per_atom": 1.01, "unenhanced_sommerfeld_coefficient_mJ_per_K2_per_mol_of_atoms": 2.37, "density_g_per_cm3": 4.4, "volume_Å3_per_atom": 18.21, "magnetic_order": "none", "dimensions_of_bonding": 3, "is_polar": false, "nearest_neighbours_Å": {"Cu–Cu": 2.64, "Sc–Cu": 2.73, "Mg–Cu": 2.91}, "neighbours": {"Sc": "6 Cu (4 at 2.73 and 2 at 2.75 Å), 4 Mg at 3.23 Å and 3 Sc (2 at 3.34 and 1 at 3.43 Å)", "Mg": "4 Cu at 2.91 Å, 8 Sc at 3.23 Å and 2 Mg at 3.34 Å", "Cu": "1 Cu at 2.64 Å, 6 Sc (4 at 2.73 and 2 at 2.75 Å) and 2 Mg at 2.91 Å"}, "lowest_mixture_of_other_formulas": [{"formula": "ScCu", "space_group": "Pm-3m", "share_of_atoms": 0.7, "formation_energy_eV_per_atom": -0.27, "structure_is_from": "the Materials Project"}, {"formula": "ScMg4Cu", "space_group": "Cmmm", "share_of_atoms": 0.3, "formation_energy_eV_per_atom": -0.1, "structure_is_by_analogy": true}], "energy_above_that_mixture_meV_per_atom": -6}, "structure": {"cell": {"a": 7.389, "c": 3.336}, "sites": [["Sc", "4g", 0.164, 0.664, 0], ["Mg", "2b", 0, 0, 0.5], ["Cu", "4h", 0.3737, 0.8737, 0.5]], "relaxed_in": "r²SCAN", "before_relaxation": {"source": "a calculated one from the Open Quantum Materials Database", "space_group": "P4/mbm", "cell": {"a": 7.4, "c": 3.342}, "sites": [["Sc", "4g", 0.1643, 0.6643, 0], ["Mg", "2b", 0, 0, 0.5], ["Cu", "4h", 0.3734, 0.8734, 0.5]]}}, "notes_on_the_results": {"notes": ["Another structure of this formula, one from our own calculations in space group P4_2/mnm, lies 1 meV per atom above the crystal, which counts as a tie, and has nearly the same volume.", "The relaxed crystal is itself among the listed phases, one built by analogy with a form of Y₂MgCu₂.", "No lower state came from starting with parallel or opposed spins. The first, coarse run had moments, which died in the relaxation."]}, "run_times": {"relaxation_and_ground_state": ["The learned potential PET-MAD, first guess at the structure, which DFT may not use (10 atoms): 15 s on 4 vCPUs (AMD EPYC).", "r²SCAN single point, 10 runs (10 atoms): from 8 s (192 k-points, light settings) to 31 s (192 k-points, spin-polarised, light settings) on 4 vCPUs (AMD EPYC), summing to 3.0 min.", "r²SCAN single point, 6 runs (20 atoms, 96 k-points, spin-polarised, light settings): 12 to 18 s each on 16 vCPUs (AMD EPYC), summing to 85 s.", "r²SCAN relaxation, 2 runs (10 atoms, 275 k-points, spin-polarised, 5 steps): 14 to 17 s each on 16 vCPUs (AMD EPYC).", "r²SCAN single point with band energies (10 atoms, 252 k-points, bands at 148 k-points): 9 s on 16 vCPUs (AMD EPYC).", "Together these used 47 vCPU-minutes."]}}